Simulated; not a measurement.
{"formula": "Mg2MnMoO6", "space_group": "P1", "property": "relaxed structure and formation energy", "method": {"name": "r²SCAN+U (U = 1.7 eV on Mn and 2.7 eV on Mo)", "program": "dft", "known_error": "On oxides and halides with a U in our tests, it missed measured formation enthalpies by 0.03 eV per atom and volumes by 1% on average. Its competing phases and elements may have used any of our builds. Put on one zero, their energies agreed within 0.13 meV per atom in nine of ten, but about one magnetic run in fifty ended in another state."}, "notes": ["A learned potential took the relaxation's first steps, and DFT finished it. No distortion of lower symmetry was looked for, except any that an order of spins or orbitals brings, so the crystal may be unstable against one.", "The hull is built from a list of measured and predicted phases of these elements, in the same method. Most of those were relaxed by a learned potential and then loosely by DFT, which in a few left the potential's cell as it was.", "The energies of the metals with a U, and of O₂, F₂ and Cl₂, each have a shift that is fitted to measured formation enthalpies.", "A label such as Mg1 counts that element's sites, in the structure's order.", "The formation energy is relative to hcp Mg, Mn's fitted energy, Mo's fitted energy and O₂'s fitted energy.", "Our list of phases has no other structure of this formula, so none was compared.", "The gap in r²SCAN+U may be too narrow, but a U on Mo or W can also open a gap in a crystal that is really a metal.", "r²SCAN+U can choose the wrong magnetic order, or give one to a crystal that really has none."], "caution": "Some of these results are doubtful; see the notes after them.", "structure": {"cell": {"a": 5.067, "b": 5.109, "c": 5.426, "alpha": 117.69, "beta": 90.26, "gamma": 118.12}, "sites": [["Mg", "1a", 0, 0, 0], ["Mg", "1a", 0.4868, 0.0056, 0.5094], ["Mn", "1a", 0.2034, 0.4277, 0.633], ["Mo", "1a", 0.6992, 0.4152, 0.1282], ["O", "1a", 0.0787, 0.5165, 0.3435], ["O", "1a", 0.3003, 0.237, 0.8261], ["O", "1a", 0.4054, 0.2361, 0.3294], ["O", "1a", 0.6033, 0.949, 0.8453], ["O", "1a", 0.7729, 0.8578, 0.2989], ["O", "1a", 0.915, 0.5133, 0.8272]], "relaxed_in": "r²SCAN+U (U = 1.7 eV on Mn and 2.7 eV on Mo)", "before_relaxation": {"source": "a calculated one from the Alexandria database", "space_group": "P1", "cell": {"a": 5.134, "b": 5.185, "c": 5.495, "alpha": 117.45, "beta": 90.27, "gamma": 118.1}, "sites": [["Mg", "1a", 0, 0, 0], ["Mg", "1a", 0.4847, 0.0024, 0.5061], ["Mn", "1a", 0.2029, 0.4263, 0.6302], ["Mo", "1a", 0.6982, 0.4141, 0.1232], ["O", "1a", 0.0802, 0.5176, 0.3421], ["O", "1a", 0.3009, 0.2356, 0.8254], ["O", "1a", 0.4033, 0.2338, 0.328], ["O", "1a", 0.6033, 0.9475, 0.8467], ["O", "1a", 0.7739, 0.8601, 0.3046], ["O", "1a", 0.9131, 0.5141, 0.8265]]}}, "values": {"formation_energy_eV_per_atom": -2.409, "energy_above_hull_meV_per_atom": 50, "band_gap_eV": 0.62, "gap_is_direct": false, "least_direct_gap_eV": 0.69, "density_g_per_cm3": 4.67, "volume_Å3_per_atom": 10.51, "magnetic_order": "ferromagnetic", "kind_of_order_is_decided_in_this_method": true, "net_moment_μB_per_formula_unit": 5.0, "dimensions_of_bonding": 3, "is_polar": true, "nearest_neighbours_Å": {"Mo–O": 1.83, "Mn–O": 1.9, "Mg–O": 2.0}, "neighbours": {"Mg1 and Mg2": "6 O at 2.00 to 2.24 Å [MgO₆ octahedron, uneven bonds, angles 74 to 109°]", "Mn": "6 O at 1.90 to 2.36 Å [MnO₆ octahedron, uneven bonds, angles 79 to 102°]", "Mo": "6 O at 1.83 to 2.11 Å [MoO₆ octahedron, uneven bonds, angles 80 to 100°]", "O1, O2, O3 and O4": "1 Mo at 1.94 to 2.11 Å, 1 Mn at 1.92 to 2.14 Å and 2 Mg at 2.00 to 2.24 Å", "O5": "1 Mo at 1.83 Å, 2 Mg at 2.05 and 2.19 Å and 1 Mn at 2.36 Å", "O6": "1 Mn at 1.90 Å, 2 Mg at 2.02 and 2.22 Å and 1 Mo at 2.09 Å"}, "shortest_distances_of_other_pairs_Å": {"Mg–Mo": 2.85, "Mg–Mn": 2.92, "Mg–Mg": 3.64, "Mn–Mo": 3.7}, "lowest_mixture_of_other_formulas": [{"formula": "MnMoO4", "space_group": "P2/c", "share_of_atoms": 0.6, "formation_energy_eV_per_atom": -2.067, "structure_is_from": "the Materials Project"}, {"formula": "MgO", "space_group": "Fm-3m", "share_of_atoms": 0.4, "formation_energy_eV_per_atom": -3.047, "structure_is_from": "the Materials Project"}], "energy_above_that_mixture_meV_per_atom": 50}, "notes_on_the_results": {"notes": ["Through its 6 O, Mg1 shares a face with 1 Mn, edges with 3 Mo, and corners with 6 Mg (Mg–O–Mg 125 to 130°) and 3 Mn. Through its 6 O, Mg2 shares a face with 1 Mo, edges with 3 Mn, and corners with 6 Mg (Mg–O–Mg 125 to 130°) and 3 Mo. Through its 6 O, Mn shares a face with 1 Mg, edges with 3 Mg, and corners with 3 Mg and 6 Mo. Through its 6 O, Mo shares a face with 1 Mg, edges with 3 Mg, and corners with 3 Mg and 6 Mn.", "The MnMoO₄ in the mixture lies 17 meV per atom below a measured form, which is in space group C2/m (COD 1527061).", "Occupations of the d shells' natural orbitals, out of 1 for each spin, with U = 1.7 eV on Mn and 2.7 eV on Mo: Mn, majority 1.00, 0.99 × 2, 0.96, 0.53 and minority 0.22, 0.13, 0.08, 0.06 × 2; Mo, majority 0.93, 0.42, 0.38 × 2, 0.37 and minority 0.38, 0.36, 0.28, 0.27, 0.21.", "The electrons with a U may settle in several states, and this is the lowest that a search found in this cell.", "The band gap is indirect, from a point near k = (−0.28, 0.07, 0.53) to a point near k = (0.29, −0.61, 0.4). Both edges of the gap belong to the majority spin. The least direct gap within one spin lies at a point near k = (−0.33, 0.06, 0.54). Here k is in the reciprocal axes of the conventional cell."]}, "run_times": {"relaxation_and_ground_state": ["The learned potential PET-OMat, first guess at the structure, which DFT may not use (10 atoms): 20 s on 4 vCPUs (AMD EPYC).", "r²SCAN+U single point, 4 runs (10 atoms, spin-polarised): from 10 s (48 k-points, light settings) to 25 s (100 k-points) on 4 vCPUs (AMD EPYC), summing to 68 s.", "r²SCAN+U single point, 28 runs (spin-polarised): from 10 s (10 atoms, 216 k-points, light settings) to 56 s (20 atoms, 192 k-points) on 16 vCPUs (AMD EPYC), summing to 9.2 min.", "r²SCAN+U search for the lowest filling of the orbitals, 2 runs (10 atoms, 3×3×3 k-mesh, spin-polarised, light settings): 12 to 55 s each on 4 vCPUs (AMD EPYC).", "r²SCAN+U relaxation, 8 runs (spin-polarised): from 28 s (10 atoms, 210 k-points, 6 steps) to 57 s (20 atoms, 90 k-points, 9 steps) on 16 vCPUs (AMD EPYC), summing to 5.0 min.", "r²SCAN+U single point with band energies, 3 runs (10 atoms, 384 k-points, spin-polarised): from 19 s (bands at 15 k-points) to 44 s (bands at 588 k-points) on 16 vCPUs (AMD EPYC), summing to 90 s.", "Together these used 4.3 vCPU-hours."]}}